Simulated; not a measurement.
{"subject": "Diffusion of one F adatom on W(211)", "series": ["Adatoms on W(211), in which the adatom changes", "F adatoms on metals' bcc (211) faces, in which the substrate's metal changes"], "substrate": "The cell has W₈₄ and one adatom, in 10.93 × 13.38 Å at 90°, and is 23.1 Å high. It was cut from the bcc crystal (a = 3.154 Å in PBEsol), with close-packed rows along x, and its lowest 36 atoms are held. The clean slab was relaxed in each semilocal method, also from one random shake, which found nothing lower by over 0.02 eV. No other reconstruction was tried, whatever the real face does.", "method": {"PBEsol": "Plane-wave PAW in the DFT code, with a cutoff of 510 eV (the middle of a smooth one), 3 × 3 k-points centred on Γ, Gaussian smearing of 0.15 eV extrapolated to zero, and a dipole correction. Sites and saddles were run without spin, unless a test of each found a lower magnetic state. Each site and saddle is converged to 0.03 eV/Å on DFT's own forces, and each saddle's DFT curvature along its path is negative or nearly zero, unless a doubt says otherwise. Forces had an SCF tolerance of 1e-6 eV an atom, which is looser than the default. Each energy had the default, and the program's search for lower electronic states. In a magnetic slab that search keeps the order of the slab's moments.", "r²SCAN+rVV10": "Converged in the same way at its own lattice constant (+0.2%), with a cutoff of 570 eV. Its points began at PBEsol's, and it had no search of its own for other sites or paths.", "RPBE": "Converged in the same way at its own lattice constant (+1.4%), with a cutoff of 510 eV. Its points began at PBEsol's, and it had no search of its own for other sites or paths.", "search": "The learned potential PET-MAD-S v1.6.0, corrected to this case's 27 PBEsol points, proposed the structures. From 9 unlike places it found 2 sites and traced 5 paths between sites. Exchange with the surface's atoms isn't covered. Every energy here is DFT's, but which sites a saddle joins, and the stability of each point in other directions, rest on that corrected potential.", "left_out": "The energies have no zero-point or thermal part, and no spin–orbit coupling. The cell is neutral, and the surface has no defects but those named."}, "known_errors": ["Against 87 measured barriers on flat faces, mostly of metals, r²SCAN+rVV10's median error is 26% (0.08 eV), more often too high than too low, which misses our mark of 20%. Between cases that share an adatom or a substrate and differ by over 0.1 eV, it has the right order in 169 of 186 pairs, with a mean error of 47% of the mean difference. The measurements have errors too, and those of different laboratories sometimes differ severalfold. On the 67 that all three have, the median errors are 25% in r²SCAN+rVV10, 26% in PBEsol and 19% in RPBE.", "Against 26 measured adsorption energies of metal atoms, nearly all on metals, r²SCAN+rVV10's median error is 26% (0.53 eV; always guessing the measured median gives 15%), and it binds too strongly in 21. That misses our mark of 10%.", "A harder search from other starts, begun on another potential, was made for 24 random cases of this sort. It changed none of 31 barriers by over 0.03 eV, and 2 more had a value in only one of the searches. Rearranged structures are only met by chance, and it met one over 0.1 eV below the usual search's lowest in 1 of those cases. In one its lowest site was 1.6 eV (20%) higher.", "In 15 random cases on flat metals, two more layers with a finer k-mesh and more vacuum changed barriers by a mean of 0.01 eV (2% of their mean size) and at most 0.03 eV, and adsorption energies by a mean of 0.04 eV (1% or less of their mean size) and at most 0.14 eV. In 1 case the larger cell gave no barrier. In one more the two cells' lowest sites were unlike structures, 2.8 eV apart.", "In 11 random cases on flat metals, a wider cell changed barriers by a mean of 0.01 eV (3% of their mean size) and at most 0.07 eV, and adsorption energies by a mean of 0.04 eV (1% of their mean size) and at most 0.11 eV. In one more the two cells' lowest sites were unlike structures, 1.1 eV apart."], "meanings": "An adsorption energy is from the clean slab and the free atom, and is negative where the atom binds. A barrier for hopping is the highest saddle on the lowest route that was found from the adatom's lowest site to a copy of it, less that site's energy. A structure counts as rearranged, and not as a site, if an atom of the slab has left its place, or if the adatom lies over 2 Å below where it would touch the slab from above (by covalent radii).", "doubts": ["Some of these results are doubtful; see the notes after them."], "energies_eV": {"barrier for hopping, in the easiest direction": {"PBEsol": 0.31, "r²SCAN+rVV10": 0.356, "RPBE": 0.212}, "barrier for hopping, in any other direction": {"PBEsol": 1.457, "r²SCAN+rVV10": 1.576, "RPBE": 1.483}, "adsorption energy": {"PBEsol": -6.12, "r²SCAN+rVV10": -5.956, "RPBE": -5.465}}, "agreement_between_methods": ["The barrier for hopping spans 0.144 eV among these 3 methods, or 49% of their mean size.", "The adsorption energy spans 0.655 eV among these 3 methods, or 11% of their mean size.", "They agree on the sign of each energy that more than one of them gives."], "rates_per_second": {"about": "At 25, 100, 250 and 400 °C, for crossing one copy of that saddle from the site that its barrier counts from, by transition-state theory with no tunnelling or recrossing. Every method takes PBEsol's prefactors, which treat the adatom alone, on a held slab, as a quantum harmonic oscillator. The prefactors haven't been checked against measurements, and an error of 0.1 eV in a barrier changes a rate 49-fold at 25 °C and 5.6-fold at 400 °C.", "hopping, in the easiest direction": {"prefactor": "6.3e12, 6.4e12, 6.5e12, 6.5e12 (from vibrations of 4.2, 7.0 and 13.2 THz at the site, and 3.5 and 17.0 THz across the saddle)", "PBEsol": "3.6e7, 4.1e8, 6.7e9, 3.1e10", "r²SCAN+rVV10": "6.0e6, 9.9e7, 2.4e9, 1.4e10", "RPBE": "1.6e9, 8.7e9, 5.9e10, 1.7e11", "fastest_over_slowest": "2.7e2, 88, 24, 12"}, "hopping, in any other direction": {"prefactor": "1.0e13, 1.0e13, 9.6e12, 9.5e12 (from vibrations of 4.2, 7.0 and 13.2 THz at the site, and 4.3 and 10.0 THz across the saddle)", "PBEsol": "2.5e-12, 2.1e-7, 8.9e-2, 1.2e2", "r²SCAN+rVV10": "2.4e-14, 5.2e-9, 6.3e-3, 1.5e1", "RPBE": "9.0e-13, 9.4e-8, 5.0e-2, 7.5e1", "fastest_over_slowest": "1.0e2, 40, 14, 7.8"}}, "routes_in_PBEsol": {"barrier for hopping, in the easiest direction": "The route runs along the close-packed rows. On the corrected potential the route has 2 moves, of 1.5 and 1.3 Å, and advances by (2.7, 0.0) Å.", "barrier for hopping, in any other direction": "The route runs across the close-packed rows. On the corrected potential the route has 1 move, of 4.5 Å, and advances by (0.0, 4.5) Å."}, "sites_and_saddles_in_PBEsol": {"lowest site": {"nearest_neighbours_A": "1 W at 2.08, 1 W at 2.10", "height_over_the_clean_slab's_outermost_atom_A": 1.63, "most_displaced_atom_of_the_slab": "W, by 0.07 Å", "adatom's_Bader_charge_e": -0.7, "adatom's_Hirshfeld_moment_muB": 0.0, "change_in_the_work_function_eV": 0.07, "atoms_around_the_adatom_A": "F 0.00 0.00 0.00; W -1.35 0.00 -1.59; W 1.40 0.00 -1.57; W 0.42 2.23 -2.76; W 0.42 -2.23 -2.76; W -0.52 0.00 -4.02"}, "saddle of the hop in the easiest direction": {"energy_over_the_lowest_site_eV": 0.31, "nearest_neighbours_A": "1 W at 1.90", "height_over_the_clean_slab's_outermost_atom_A": 1.96, "most_displaced_atom_of_the_slab": "W, by 0.15 Å", "adatom's_Bader_charge_e": -0.65, "adatom's_Hirshfeld_moment_muB": 0.0, "change_in_the_work_function_eV": 0.15, "adatom's_rough_share_of_the_motion_along_the_path": 0.97, "atoms_around_the_adatom_A": "F 0.00 0.00 0.00; W 0.55 0.00 -1.81; W -2.21 0.00 -1.96; W -0.41 2.21 -3.06; W -0.41 -2.21 -3.06; W 3.28 0.00 -1.98"}, "saddle of the hop in another direction": {"energy_over_the_lowest_site_eV": 1.457, "nearest_neighbours_A": "1 W at 2.18, 2 W at 2.47", "height_over_the_clean_slab's_outermost_atom_A": 1.03, "most_displaced_atom_of_the_slab": "W, by 0.07 Å", "adatom's_Bader_charge_e": -0.74, "adatom's_Hirshfeld_moment_muB": 0.0, "change_in_the_work_function_eV": 0.02, "adatom's_rough_share_of_the_motion_along_the_path": 0.9, "atoms_around_the_adatom_A": "F 0.00 0.00 0.00; W -0.50 0.00 -2.12; W 0.51 2.20 -1.01; W 0.51 -2.20 -1.01; W 2.27 0.00 -2.19; W -2.27 -2.26 -1.03; W -2.27 2.26 -1.03; W -3.23 0.00 -2.12; W 3.24 -2.21 -1.05; W 3.24 2.22 -1.05"}, "other site 1": {"energy_over_the_lowest_site_eV": 0.278, "nearest_neighbours_A": "1 W at 1.88", "height_over_the_clean_slab's_outermost_atom_A": 2.04, "most_displaced_atom_of_the_slab": "W, by 0.17 Å", "adatom's_Bader_charge_e": -0.64, "adatom's_Hirshfeld_moment_muB": 0.0, "change_in_the_work_function_eV": 0.17, "atoms_around_the_adatom_A": "F 0.00 0.00 0.00; W -0.10 0.00 -1.88; W 2.67 0.00 -2.07; W -2.84 0.00 -2.05; W -1.06 -2.21 -3.13; W -1.06 2.21 -3.13; W 1.65 -2.21 -3.15; W 1.65 2.21 -3.15"}}, "clean_surface": {"work_function_eV": {"PBEsol": 4.35, "r²SCAN+rVV10": 4.4, "RPBE": 4.12}, "top_layer's_d_band_centre_from_the_Fermi_level_eV": {"PBEsol": {"W": -0.02}}, "largest_Hirshfeld_moment_of_an_atom_muB": {"PBEsol": 0.0, "r²SCAN+rVV10": 0.44, "RPBE": 0.0}}, "free_atom": {"moment_muB": {"PBEsol": 1.0, "r²SCAN+rVV10": 1.0, "RPBE": 1.0}}, "notes_on_the_results": {"doubts": ["For the lowest site, saddle of the hop in the easiest direction and clean slab, the program warned in r²SCAN+rVV10 that it couldn't confirm the electronic state as the lowest.", "The clean slab is magnetic in r²SCAN+rVV10 (up to 0.44 μB on an atom), but not in PBEsol and RPBE. That magnetism may be an error of the functional, which its values then carry."]}, "run_times": ["r²SCAN+rVV10 relaxation of a bulk metal in the DFT code (1 atoms): 9 s on 8 vCPUs (AMD EPYC).", "r²SCAN+rVV10 relaxation of a clean slab (84 atoms): 4,214 s on 16 vCPUs (AMD EPYC).", "PBEsol relaxation of a bulk metal in the DFT code (1 atoms): 8 s on 8 vCPUs (AMD EPYC).", "PBEsol relaxation of a clean slab, 2 runs (84 atoms): 179 to 301 s each on 16 vCPUs (AMD EPYC).", "search for sites and paths on the learned potential PET-MAD-S v1.6.0 (85 atoms): 142 s on 8 vCPUs (Intel Xeon).", "PBEsol single points that steer the search in the DFT code, 3 runs (85 atoms): 12 to 24 s each on one H100.", "search for sites and paths on the learned potential PET-MAD-S v1.6.0, corrected to the DFT points so far, 2 runs (85 atoms): 160 to 337 s each on 8 vCPUs (AMD EPYC, Intel Xeon).", "PBEsol points that settle a minimum, and its search for lower states, in the DFT code, 2 runs (85 atoms): 42 to 47 s each on one H100.", "PBEsol points that settle a saddle, and its search for lower states, in the DFT code, 3 runs (85 atoms): 42 to 57 s each on one H100.", "PBEsol single point of a clean slab, with the search for lower states, in the DFT code (84 atoms): 27 s on one H100.", "PBEsol states of a free atom in the DFT code (1 atoms): 11 s on 8 vCPUs (AMD EPYC).", "PBEsol single points for the adatom's vibrations in the DFT code, 3 runs (85 atoms): 24 to 33 s each on one H100.", "r²SCAN+rVV10 single point of a clean slab, with the search for lower states, in the DFT code (84 atoms): 210 s on one H100.", "r²SCAN+rVV10 states of a free atom in the DFT code (1 atoms): 36 s on 8 vCPUs (AMD EPYC).", "r²SCAN+rVV10 points that settle a minimum, and its search for lower states, in the DFT code, 2 runs (85 atoms): 224 to 245 s each on one H100.", "r²SCAN+rVV10 points that settle a saddle, and its search for lower states, in the DFT code, 3 runs (85 atoms): 218 to 595 s each on one H100.", "RPBE relaxation of a bulk metal in the DFT code (1 atoms): 7 s on 8 vCPUs (AMD EPYC).", "RPBE relaxation of a clean slab, 2 runs (84 atoms): 270 to 388 s each on 16 vCPUs (AMD EPYC).", "RPBE single point of a clean slab, with the search for lower states, in the DFT code (84 atoms): 29 s on one H100.", "RPBE states of a free atom in the DFT code (1 atoms): 22 s on 8 vCPUs (AMD EPYC 9755).", "RPBE points that settle a minimum, and its search for lower states, in the DFT code, 2 runs (85 atoms): 39 to 46 s each on one H100.", "RPBE points that settle a saddle, and its search for lower states, in the DFT code, 3 runs (85 atoms): 40 to 54 s each on one H100."]}